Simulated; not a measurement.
{"film": "amorphous ZrSiO₄", "guest": "Sc", "charge": "+3", "method": "Plane-wave PAW DFT in our DFT code, at Γ, in fixed periodic cells with one added atom of the guest. Many starts were proposed by a learned potential, and r²SCAN found every structure here, with a cutoff of 330 eV, coarse grids and a held total spin. Energies are single points at those structures, with a free spin and the program's search for lower electronic states, in r²SCAN, r²SCAN+rVV10 and PBEsol at 570 eV, and in HSE06 and DD-PBE0 at 510 eV. (The cutoffs are smooth, and the program's warnings quote their upper ends, 10% higher.) Another method may prefer another site, spin or path than r²SCAN's. DD-PBE0 is PBE0 with 1/ε∞ of exact exchange, here 0.3. A full shell with a wide gap was tested for a magnetic state only in r²SCAN. There is no spin–orbit coupling, and no thermal or zero-point term. A cell's highest filled and lowest empty Kohn–Sham levels are given where they lie at the guest, shifted for its images, which can put them outside the gap.", "cells": "The film is modelled by 6 periodic cells, with no surface, which were chosen from 8 for a low energy, a wide gap and few dangling bonds. First the learned potential PET-MAD-S 1.6 quenched them from the melt at a median rate of about 70 K/ps, with springs to keep hot anions from pairing. r²SCAN, in an earlier build of our DFT code, then aged each by keeping whichever of over 100 local disturbances lowered it, and r²SCAN+rVV10 relaxed it to zero stress. This record uses 2 of them.", "check_against_measurements": "This film and charge haven't been checked. In the method's main check, which it missed, singly charged ions' barriers in SiO₂ and As₂Se₃ were about a quarter too low. Six looser comparisons were from 56% too low to 31% too high, and four disputed or doubtful measurements were missed by factors of 2 to 9.", "known_errors": "Cells' barriers scatter by a median 21% of their mean. A missed chain leaves a barrier too high, and a missed site too low. Searched twice as hard from another seed, 11 barriers under 2.8 eV moved by a mean of 7% (37% at worst). Higher ones are usually too high: 11 moved by a mean of 12% (39% at worst), mostly downwards. The RPA, at r²SCAN's structures, differed from 113 full shells' barriers by a mean of 4%, and VASP's r²SCAN from 14 barriers by 1%. In cells four times as large, 9 barriers at charge +1 moved by a mean of 1.4%, and 3 other saddles weren't found again. Real films have rarer and deeper traps, and other defects, than a few small cells do.", "film_alone": {"atoms_in_a_cell": {"O": 72, "Si": 18, "Zr": 18}, "density_g_per_cm3": 3.84, "r²SCAN_permittivity_at_Γ_as_a_median_of_three_cells": {"static": 10.43, "optical": 3.29}, "gap_at_Γ_eV": {"r²SCAN": 4.34, "r²SCAN+rVV10": 4.32, "PBEsol": 3.81, "HSE06": 5.51, "DD-PBE0": 6.78}}, "definitions": "A cell's barrier is the highest top on the lowest chain of hops found that takes the guest from its lowest site to a site at least 10 Å away, and counts from the lowest site. The search, in r²SCAN, pulled the guest from the low sites in many directions, ran elastic bands between some of them, converged the saddles that mattered, and relaxed to both sides of each. The other methods were run only at the first site and r²SCAN's one or two highest tops, so they can miss their own highest. It's that atom's own barrier, with no field and no other defect. The charge is the whole cell's, and the barrier has no correction for its images. The film's strain energy is that of its atoms as they stand, with the guest taken away, over the untouched film. Its lasting change compares the last site with the first, each emptied and relaxed. Two of the film's atoms count as bonded up to 0.33 Å over their covalent radii's sum, unless both are Si, Ge, B or P and they share two or more N, O or C neighbours. A bond is listed as broken or made only if their distance also changes by over 0.5 Å, and a metal's contacts with metals, Si or Ge aren't listed.", "this_charge's_mean_energy_over_the_stablest_at_mid-gap_eV": {"r²SCAN": 0.0, "HSE06": 0.0}, "mean_barrier_eV": {"r²SCAN": 2.87, "r²SCAN+rVV10": 2.88, "PBEsol": 2.53, "HSE06": 2.78, "DD-PBE0": 2.77}, "methods_spread_percent_of_r²SCAN's": 12, "methods_agree_on_the_cells'_order": true, "rates": {"about": "log₁₀ of the rate a second of such a move, from each method's mean barrier, with an assumed prefactor of 10¹³ a second, no field, and the film and the charge unchanged. An error of 0.2 eV is 1.5 powers of ten at 400 °C.", "100 °C": {"r²SCAN": -25.8, "r²SCAN+rVV10": -25.9, "PBEsol": -21.2, "HSE06": -24.5, "DD-PBE0": -24.4, "r²SCAN's_slowest_and_fastest_cells": [-30.2, -21.4]}, "400 °C": {"r²SCAN": -8.5, "r²SCAN+rVV10": -8.6, "PBEsol": -5.9, "HSE06": -7.8, "DD-PBE0": -7.7, "r²SCAN's_slowest_and_fastest_cells": [-10.9, -6.1]}}, "by_cell": {"cell 1": {"search": "13 paths that a learned potential proposed, 633 pulls (19 of them drawing together atoms of the film that had lost a bond) and 12 bands met 247 sites and 71 converged saddles, in 25,735 force calls, of which the last 7,592 gained little or nothing. It had gone on from a lower site that was found after it first ended.", "barrier_eV": {"r²SCAN": 3.2, "r²SCAN+rVV10": 3.21, "PBEsol": 2.91, "HSE06": 3.23, "DD-PBE0": 3.26}, "r²SCAN": {"lowest_site": {"film's_bonds_changed": {"broken": {"Zr–O": 12, "Si–O": 1}, "made": {"Si–O": 2, "Zr–O": 11}}, "neighbours_Å": "O 1.91, O 2.03, O 2.23, O 2.34, O 2.36, O 2.44", "guest's_Bader_charge_e": 2.16, "cell's_moment_μB": 0, "film's_strain_energy_eV": 5.11, "atoms_within_3.6_Å_of_the_guest_xyz": "O -0.70 0.46 1.72; O 1.89 0.24 0.69; O 0.71 -2.05 -0.51; O 0.34 1.02 -2.08; O -1.58 1.64 -0.61; O -1.72 -1.73 -0.03; Si -0.73 -2.45 -1.14; Si -0.50 2.38 -1.64; O -1.15 -1.50 -2.41; Si 2.41 -0.77 1.91; O 0.53 3.27 -0.78; Si -1.37 0.94 3.08; O -3.49 0.23 0.29"}, "highest_top": {"distance_from_the_lowest_site_Å": 4.8, "film's_bonds_changed_since_then": {"broken": {"Si–O": 2, "Zr–O": 11}, "made": {"Zr–O": 14, "Si–O": 1}}, "neighbours_Å": "O 2.03, O 2.08, O 2.08, O 2.09, O 2.86", "guest's_Bader_charge_e": 2.14, "cell's_moment_μB": 0, "lowest_empty_level": {"over_the_film's_valence_edge_eV": 2.95, "share_on_the_guest": 0.78}, "film's_strain_energy_eV": 4.99, "atoms_within_3.6_Å_of_the_guest_xyz": "O 0.27 1.55 1.28; O -2.04 -0.38 0.08; O 1.24 -1.25 -1.12; O -0.24 -1.18 1.71; Si -1.65 -1.71 1.01; O -1.22 2.54 -0.49; O -1.19 -2.69 -0.22; O -1.37 -0.56 -2.60; Si -0.15 2.96 0.59; Si 2.83 -0.87 -1.44; O 2.37 0.13 2.30; Zr 0.68 0.52 3.32; O 3.43 -0.04 -0.19; Zr 0.33 -3.30 -1.38"}, "hops": [{"top_eV": 3.16, "neighbours_at_the_top_Å": "O 1.92, O 2.15, O 2.22, O 2.28, O 2.37, O 2.48, O 2.49, O 2.65", "next_site_eV": 2.04, "neighbours_there_Å": "O 1.97, O 2.01, O 2.21, O 2.22, O 2.30, O 2.33, O 2.42", "guest_moves_Å": 2.9, "film's_largest_move_Å": 2.7, "lesser_sites_passed": 3}, {"top_eV": 2.83, "neighbours_at_the_top_Å": "O 2.01, O 2.06, O 2.13, O 2.16, O 2.23, O 2.38, O 2.43", "next_site_eV": 1.41, "neighbours_there_Å": "O 2.07, O 2.08, O 2.12, O 2.18, O 2.24, O 2.29, O 2.42", "guest_moves_Å": 0.1, "film's_largest_move_Å": 1.8, "lesser_sites_passed": 3}, {"top_eV": 2.92, "neighbours_at_the_top_Å": "O 2.05, O 2.05, O 2.13, O 2.25, O 2.31, O 2.61, O 2.90", "next_site_eV": 1.54, "neighbours_there_Å": "O 1.98, O 2.00, O 2.11, O 2.25, O 2.62", "guest_moves_Å": 4.6, "film's_largest_move_Å": 1.2, "lesser_sites_passed": 6}, {"top_eV": 3.08, "neighbours_at_the_top_Å": "O 1.99, O 2.02, O 2.09, O 2.17, O 2.71", "next_site_eV": 0.81, "neighbours_there_Å": "O 1.96, O 2.03, O 2.06, O 2.14, O 2.16", "guest_moves_Å": 6.1, "film's_largest_move_Å": 1.3, "lesser_sites_passed": 8}, {"top_eV": 3.2, "neighbours_at_the_top_Å": "O 2.03, O 2.08, O 2.08, O 2.09, O 2.86", "next_site_eV": 1.76, "neighbours_there_Å": "O 2.00, O 2.14, O 2.15, O 2.15, O 2.16, O 2.36", "guest_moves_Å": 4.4, "film's_largest_move_Å": 1.2, "lesser_sites_passed": 3}, {"top_eV": 2.93, "neighbours_at_the_top_Å": "O 2.04, O 2.08, O 2.08, O 2.09, O 2.10, O 2.34", "next_site_eV": 2.43, "neighbours_there_Å": "O 2.08, O 2.11, O 2.12, O 2.13, O 2.14, O 2.14", "guest_moves_Å": 3.8, "film's_largest_move_Å": 1.3, "lesser_sites_passed": 2}], "film's_bonds_changed_at_the_end": {"broken": {"Si–O": 2, "Zr–O": 11}, "made": {"Zr–O": 13, "Si–O": 1}}, "lasting_change_in_the_film_eV": -1.26}}, "cell 2": {"search": "6 paths that a learned potential proposed, 216 pulls and 8 bands met 109 sites and 34 converged saddles, in 8,513 force calls, of which the last 3,906 gained little or nothing.", "barrier_eV": {"r²SCAN": 2.55, "r²SCAN+rVV10": 2.55, "PBEsol": 2.16, "HSE06": 2.33, "DD-PBE0": 2.28}, "r²SCAN": {"lowest_site": {"film's_bonds_changed": {"broken": {"Zr–O": 3}, "made": {"Zr–O": 2}}, "neighbours_Å": "O 2.02, O 2.07, O 2.17, O 2.18, O 2.18", "guest's_Bader_charge_e": 2.2, "cell's_moment_μB": 0, "film's_strain_energy_eV": 5.89, "atoms_within_3.6_Å_of_the_guest_xyz": "O -1.65 -1.09 -0.42; O 0.05 -1.20 1.69; O 1.33 -0.92 -1.45; O -1.00 1.16 -1.55; O 0.02 1.80 1.23; O 2.35 0.30 1.93; Zr -2.23 -0.27 -2.37; Si 2.63 -0.17 -2.15; Si 0.63 3.28 0.90; Zr 0.98 0.04 3.34; O 0.63 3.47 -0.67; Si -2.90 -2.12 -0.12"}, "highest_top": {"distance_from_the_lowest_site_Å": 6.3, "film's_bonds_changed_since_then": {"broken": {"Zr–O": 5}, "made": {"Zr–O": 4}}, "neighbours_Å": "O 2.04, O 2.04, O 2.06, O 2.08, O 2.15, O 2.69, O 2.84", "guest's_Bader_charge_e": 2.08, "cell's_moment_μB": 0, "film's_strain_energy_eV": 5.95, "atoms_within_3.6_Å_of_the_guest_xyz": "O -0.55 -0.93 -1.72; O 1.24 0.91 -1.34; O 0.44 1.59 1.23; O -1.19 -0.81 1.50; O 1.66 -0.46 1.30; O -1.90 1.83 0.50; Si -0.91 -2.43 -1.15; O 0.28 -2.82 -0.14; Zr 2.44 1.48 0.36; Zr 0.17 0.10 2.94; Si -2.66 -1.26 0.97; Zr 0.80 -0.04 -3.10; O -2.33 -2.22 -0.37; Zr -0.59 3.30 0.82; O 3.45 -0.27 -0.53; Si -3.24 1.40 -0.27; O -3.57 -0.07 0.35"}, "hops": [{"top_eV": 1.06, "neighbours_at_the_top_Å": "O 2.00, O 2.15, O 2.22, O 2.24, O 2.81, O 2.95", "next_site_eV": 0.44, "neighbours_there_Å": "O 1.92, O 1.99, O 2.23, O 2.39, O 2.60, O 2.79", "guest_moves_Å": 2.3, "film's_largest_move_Å": 1.3, "lesser_sites_passed": 2}, {"top_eV": 2.39, "neighbours_at_the_top_Å": "O 1.95, O 1.97, O 2.02, O 2.18, O 2.71", "next_site_eV": 1.51, "neighbours_there_Å": "O 2.01, O 2.04, O 2.06, O 2.13, O 2.14, O 2.30", "guest_moves_Å": 4.6, "film's_largest_move_Å": 1.0, "lesser_sites_passed": 2}, {"top_eV": 2.29, "neighbours_at_the_top_Å": "O 1.95, O 2.00, O 2.01, O 2.03, O 2.71", "next_site_eV": 1.71, "neighbours_there_Å": "O 2.00, O 2.01, O 2.11, O 2.14, O 2.16, O 2.20", "guest_moves_Å": 1.8, "film's_largest_move_Å": 1.2, "lesser_sites_passed": 2}, {"top_eV": 2.55, "neighbours_at_the_top_Å": "O 2.04, O 2.04, O 2.06, O 2.08, O 2.15, O 2.69, O 2.84", "next_site_eV": 1.8, "neighbours_there_Å": "O 1.99, O 2.07, O 2.09, O 2.14, O 2.15, O 2.62", "guest_moves_Å": 3.0, "film's_largest_move_Å": 1.1, "lesser_sites_passed": 3}, {"top_eV": 2.5, "neighbours_at_the_top_Å": "O 1.99, O 2.04, O 2.09, O 2.20, O 2.25, O 2.95", "next_site_eV": 0.98, "neighbours_there_Å": "O 1.99, O 2.10, O 2.13, O 2.19, O 2.20, O 2.41, O 2.73", "guest_moves_Å": 2.3, "film's_largest_move_Å": 0.8, "lesser_sites_passed": 2}, {"top_eV": 1.97, "neighbours_at_the_top_Å": "O 1.94, O 1.96, O 1.99, O 2.33, O 2.88, O 2.88", "next_site_eV": 0.76, "neighbours_there_Å": "O 1.88, O 1.97, O 2.11, O 2.15, O 2.69", "guest_moves_Å": 5.7, "film's_largest_move_Å": 2.5, "lesser_sites_passed": 4}], "film's_bonds_changed_at_the_end": {"broken": {"Zr–O": 6}, "made": {"Zr–O": 4}}, "lasting_change_in_the_film_eV": 0.22}}}, "run_times": ["further relaxations at one charge, in r²SCAN at the searches' cutoff, in our DFT code, 2 runs (109 atoms): 81 to 88 s each on one H100.", "a stretch of the search for hops, in r²SCAN at the searches' cutoff, in our DFT code, 6 runs (109 atoms): 307 to 1,089 s each on one H100.", "searches for saddles and their ends with a learned potential, and not DFT, 6 runs (109 atoms): 327 to 642 s each on one shared H100.", "saddles from proposed paths, in r²SCAN at the searches' cutoff, in our DFT code, 3 runs (109 atoms): 89 to 129 s each on one H100.", "relaxations of the film with the guest taken out, in r²SCAN at the searches' cutoff, in our DFT code, 3 runs (108 atoms): 188 to 377 s each on 4 vCPUs (AMD EPYC 9755).", "single points in r²SCAN, with the search for lower states, in our DFT code, 9 runs (108 to 109 atoms): 67 to 755 s each on 8 vCPUs (AMD EPYC 9755).", "single points in r²SCAN, then r²SCAN+rVV10, then PBEsol, with the search for lower states, in our DFT code, 6 runs (109 atoms): 145 to 183 s each on 8 vCPUs (AMD EPYC 9755).", "single points in HSE06, then DD-PBE0, with the search for lower states, in our DFT code, 6 runs (109 atoms): 16 to 33 s each on one H100.", "bands that could complete a lower chain, in r²SCAN at the searches' cutoff, in our DFT code (109 atoms): 15 s on one H100."]}